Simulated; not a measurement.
{"formula": "Mg4In15Ga", "space_group": "P4/mmm", "property": "relaxed structure and formation energy", "method": {"name": "r²SCAN", "program": "dft", "known_error": "On alloys and other crystals with few anions or none in our tests, it missed measured formation enthalpies by 0.05 eV per atom and volumes by 1.5% on average. Its competing phases and elements may have used any of our builds. Put on one zero, their energies agreed within 0.13 meV per atom in nine of ten, but about one magnetic run in fifty ended in another state."}, "notes": ["A learned potential took the relaxation's first steps, and DFT finished it. No distortion of lower symmetry was looked for, except any that an order of spins or orbitals brings, so the crystal may be unstable against one.", "The hull is built from a list of measured and predicted phases of these elements, in the same method. Most of those were relaxed by a learned potential and then loosely by DFT, which in a few left the potential's cell as it was.", "The states at the Fermi level are averaged over about 0.1 eV.", "A label such as Mg1 counts that element's sites, in the structure's order.", "The formation energy is relative to hcp Mg, tetragonal In and α-Ga.", "Our list of phases has no other structure of this formula, so none was compared."], "structure": {"cell": {"a": 4.588, "c": 23.094}, "sites": [["Mg", "2g", 0, 0, 0.2002], ["Mg", "2g", 0, 0, 0.4], ["In", "1c", 0.5, 0.5, 0], ["In", "2e", 0, 0.5, 0.5], ["In", "2h", 0.5, 0.5, 0.2003], ["In", "2h", 0.5, 0.5, 0.4002], ["In", "4i", 0, 0.5, 0.0997], ["In", "4i", 0, 0.5, 0.3002], ["Ga", "1a", 0, 0, 0]], "relaxed_in": "r²SCAN", "before_relaxation": {"source": "a calculated one from the Alexandria database", "space_group": "P4/mmm", "cell": {"a": 4.613, "c": 23.622}, "sites": [["Mg", "2g", 0, 0, 0.2001], ["Mg", "2g", 0, 0, 0.4], ["In", "1c", 0.5, 0.5, 0], ["In", "2e", 0, 0.5, 0.5], ["In", "2h", 0.5, 0.5, 0.2005], ["In", "2h", 0.5, 0.5, 0.4007], ["In", "4i", 0, 0.5, 0.0997], ["In", "4i", 0, 0.5, 0.3002], ["Ga", "1a", 0, 0, 0]]}}, "values": {"formation_energy_eV_per_atom": -0.04, "energy_above_hull_meV_per_atom": 38, "cohesive_energy_eV_per_atom": 2.32, "band_gap_eV": 0.0, "states_at_fermi_level_per_eV_per_atom": 0.39, "unenhanced_sommerfeld_coefficient_mJ_per_K2_per_mol_of_atoms": 0.91, "density_g_per_cm3": 6.45, "volume_Å3_per_atom": 24.3, "magnetic_order": "none", "dimensions_of_bonding": 3, "is_polar": false, "nearest_neighbours_Å": {"In–Ga": 3.24, "In–In": 3.24, "Mg–In": 3.24}, "neighbours": {"Mg1 and Mg2": "12 In at 3.24 to 3.26 Å [cuboctahedron]", "In1": "4 Ga at 3.24 Å and 8 In at 3.25 Å [cuboctahedron]", "In2, In3, In4 and In6": "8 In at 3.24 to 3.27 Å and 4 Mg at 3.24 to 3.25 Å [cuboctahedron]", "In5": "8 In (4 at 3.24, 2 at 3.25 and 2 at 3.27 Å), 2 Ga at 3.25 Å and 2 Mg at 3.26 Å [cuboctahedron]", "Ga": "12 In (4 at 3.24 and 8 at 3.25 Å) [cuboctahedron]"}, "lowest_mixture_of_other_formulas": [{"formula": "Mg2In5", "space_group": "P4/mbm", "share_of_atoms": 0.525, "formation_energy_eV_per_atom": -0.096, "structure_is_by_analogy": true}, {"formula": "In", "space_group": "Cmce", "share_of_atoms": 0.325, "formation_energy_eV_per_atom": -0.019, "lies_below_the_elements_reference": true, "structure_is_by_analogy": true}, {"formula": "MgInGa", "space_group": "F-43m", "share_of_atoms": 0.15, "formation_energy_eV_per_atom": -0.144, "structure_is_from": "Alexandria"}], "energy_above_that_mixture_meV_per_atom": 38}, "notes_on_the_results": {"notes": ["The relaxed crystal is itself among the listed phases, one from Alexandria.", "No moments survive from a start with parallel spins."]}, "run_times": {"relaxation_and_ground_state": ["The learned potential PET-MAD, first guess at the structure, which DFT may not use (20 atoms): 12 s on 4 vCPUs (AMD EPYC).", "r²SCAN single point, 3 runs (20 atoms): from 13 s (64 k-points, light settings) to 40 s (25 k-points, spin-polarised) on 4 vCPUs (Intel Xeon), summing to 79 s.", "r²SCAN relaxation, 2 runs (20 atoms): 62 s (400 k-points, 4 steps) and 1.7 min (98 k-points, 6 steps) on 4 vCPUs.", "r²SCAN single point with band energies (20 atoms, 98 k-points, bands at 62 k-points): 51 s on 4 vCPUs (AMD EPYC).", "Together these used 20 vCPU-minutes."]}}